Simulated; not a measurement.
{"formula": "Cu6Ga2Al", "space_group": "C2/m", "property": "optical response and colour of a metal", "method": {"name": "r²SCAN", "program": "dft", "known_error": "In our tests on 21 metals, its reflectance near 633 nm missed the measured one by 4 percentage points in the median, but by 19 to 28 in copper, TiN and AuAl₂, and in an earlier test by 38 in VN."}, "notes": ["The spectrum is that of independent particles, without local fields or spin–orbit coupling. The free electrons' damping isn't calculated, but taken as 0.1 eV. The transitions between bands are smeared by 0.1 eV, and their lifetimes, which would smooth peaks and dips, are left out.", "A reflectance is a flat surface's at normal incidence, and the colour is that of its mirror reflection in daylight. They and ε are means over polarisations. The film is free-standing and has that mean ε, and the sunlight is AM1.5G. The sphere is far smaller than the wavelength, and a value for a range is a mean over photon energy.", "r²SCAN puts the filled d bands of Cu too high, so any transitions from them begin too low, in a true metal by some tenths of an eV.", "The lowest plasmon is taken as the first energy at which ε₁ rises through zero with an ε₂ under 2, or under 5 if that zero is sharp. The strongest peak of energy loss can lie far higher. Over 8 eV ε₁ often grazes zero, so the plasmon can be many eV wide, and another zero could have counted. Its energy hasn't been tested against measurement."], "structure": {"cell": {"a": 7.866, "b": 3.799, "c": 7.725, "beta": 103.54}, "sites": [["Cu", "4i", 0.0006, 0, 0.6652], ["Cu", "4i", 0.3317, 0, 0.1089], ["Cu", "4i", 0.3346, 0, 0.4434], ["Ga", "4i", 0.3291, 0, 0.7634], ["Al", "2a", 0, 0, 0]], "relaxed_in": "r²SCAN", "starting_structure": "a calculated one from the Alexandria database"}, "values": {"unscreened_plasma_energy_of_free_electrons_eV": 7.7, "least_unscreened_plasma_energy_over_polarisations_eV": 7.46, "polarisation_of_plasmon_and_onset": "none, as they are those of the mean ε", "lowest_plasmon_eV": 15.41, "interband_onset_eV": null, "reflectance_percent": {"450 nm": 60, "550 nm": 68, "633 nm": 70, "650 nm": 70}, "permittivity_at_633_nm": {"ε1": -13, "ε2": 17}, "interband_ε2": {"0.5 eV": 69, "0.75 eV": 35, "1 eV": 22, "1.25 eV": 15, "1.5 eV": 15, "2 eV": 16, "3 eV": 10, "5 eV": 7.8}, "plasmonic_quality_−ε1/ε2_at_633_nm": 0.79, "colour_CIELAB": {"L*": 86, "a*": 0, "b*": 6, "C*": 6}, "sunlight_absorbed_by_an_opaque_piece_percent": 25, "daylight_through_a_10_nm_film_percent": 26, "width_of_hyperbolic_range_eV": 0.0, "absorption_of_a_small_sphere_in_water_um2_per_um3": {"400 to 700 nm": 18, "700 to 1350 nm": 3.1}, "mean_interband_ε2_from_800_to_2500_nm": 27}, "ground_state": {"method": "r²SCAN", "program": "dft", "energy_above_hull_meV_per_atom": 60, "magnetic_order": "none"}, "notes_on_the_results": {"notes": ["The free electrons' plasma energy is 7.70 eV (7.9 at 3° from c, 7.8 along b and 7.5 nearly perpendicular to the bc plane). With the transitions between bands, the lowest plasmon lies at 15.41 eV, where the mean ε₁ rises through zero and ε₂, with the free electrons' part, is 0.94.", "The mean ε₂ of the transitions between bands is already over 1 at 0.3 eV, the lowest energy that is looked at, so no onset is given. A clear window, in which it stays under 1 just above the plasmon, is looked for only where the plasmon lies under 5 eV.", "At 633 nm, depending on the polarisation, the reflectance runs from 68 to 73%, a contrast of 6 points by the unrounded values.", "The absorption of a small sphere of it in water has no strong, clear peak between 0.5 and 5 eV, but rises to 66 μm² per μm³ by 5 eV. The sphere's plasmon needs ε₁ near −3.5 and a small ε₂."]}, "run_times": {"this_property": ["r²SCAN single point with independent-particle optics (9 atoms, 576 k-points, 288-point k-mesh for the optics, 110 bands, k·p interpolation between the k-points): 3.1 min on 4 vCPUs (AMD EPYC)."]}}